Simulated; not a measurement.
{"series": "SiBr2CH3* → SiBrCH3* + Br*, on the clean faces of conductors", "what_changes": "the face", "about": "These values are gathered from the members' own records, and the series may have further members that aren't given here. A pair of members is compared in the methods that have both. The methods disagree on it if two put it in opposite orders, each by more than any stated margin, and it's otherwise too close to tell if one is within that margin. Signs are counted likewise. A percentage is null where the mean size is within the margin. Agreement between methods doesn't show that they're right.", "quantities": [{"quantity": "the reaction's energy, in eV", "methods_and_checks": ["Plane-wave PAW DFT. rev-vdW-DF2 made the structures and vibrations, from starts that learned potentials proposed, and r²SCAN+rVV10, optB88-vdW and RPBE are single points on those structures. optB88-vdW is close kin to rev-vdW-DF2, so their agreement shows little, and RPBE has no dispersion, so it binds large fragments too weakly. A star marks what is adsorbed. Each fragment is alone in its cell on a clean face, where a film that grows is crowded and rough. Energies are electronic, with no zero-point energy unless they say so. Against 9 binding energies of H, O and small molecules on Ru, Rh and Ir, derived from measurements, the mean absolute error was 0.33 eV (29% of the mean size) in rev-vdW-DF2, 0.49 (43%) in r²SCAN+rVV10, 0.33 (29%) in optB88-vdW and 0.29 (25%) in RPBE. In rev-vdW-DF2, all of them were too strong. RPBE's error is mostly that of NH₃ and two alkanes, which it binds too weakly or not at all. In rev-vdW-DF2, 7 differences between them of over 0.2 eV (0.61 on average) were 25% off, and 100% had the right sign. So rev-vdW-DF2 missed our pass mark (0.2 eV and 25%, with differences under 50% off and 85% right in sign). Trends between faces are barely tested. No measured case had a halogen, a precursor or a large ligand, or was on Mo or a compound."], "members": [{"member": "C49-TiSi₂(021)", "rev-vdW-DF2": -0.65, "r²SCAN+rVV10": -0.72, "optB88-vdW": -0.54, "RPBE": -0.54}, {"member": "C54-TiSi₂(111)", "rev-vdW-DF2": -0.08, "r²SCAN+rVV10": -0.12, "optB88-vdW": -0.03, "RPBE": -0.12}, {"member": "C54-TiSi₂(131)", "rev-vdW-DF2": -0.33, "r²SCAN+rVV10": -0.38, "optB88-vdW": -0.37, "RPBE": -0.43}, {"member": "HfSi(210)", "rev-vdW-DF2": -0.18, "r²SCAN+rVV10": -0.23, "optB88-vdW": -0.2, "RPBE": -0.32}, {"member": "Mo(110)", "rev-vdW-DF2": -1.98, "r²SCAN+rVV10": -2.3, "optB88-vdW": -1.87, "RPBE": -2.08}, {"member": "Mo₃Si(110)", "rev-vdW-DF2": -0.01, "r²SCAN+rVV10": -0.04, "optB88-vdW": 0.02, "RPBE": -0.04}, {"member": "Mo₅Si₃(110)", "rev-vdW-DF2": -0.93, "r²SCAN+rVV10": -0.99, "optB88-vdW": -0.94, "RPBE": -0.92}, {"member": "NbSi₂(10-12)", "rev-vdW-DF2": -0.42, "r²SCAN+rVV10": -0.61, "optB88-vdW": -0.39, "RPBE": -0.44}, {"member": "ScSi(010)", "rev-vdW-DF2": 0.46, "r²SCAN+rVV10": 0.39, "optB88-vdW": 0.35, "RPBE": 0.31}, {"member": "TaSi₂(10-12)", "rev-vdW-DF2": -0.35, "r²SCAN+rVV10": -0.5, "optB88-vdW": -0.34, "RPBE": -0.4}, {"member": "TiSi(210)", "rev-vdW-DF2": 0.01, "r²SCAN+rVV10": 0.0, "optB88-vdW": -0.01, "RPBE": -0.11}, {"member": "W(110)", "rev-vdW-DF2": 1.82, "r²SCAN+rVV10": 2.03, "optB88-vdW": 1.81, "RPBE": 1.99}, {"member": "ZrSi₂(021)", "rev-vdW-DF2": -0.7, "r²SCAN+rVV10": -0.76, "optB88-vdW": -0.6, "RPBE": -0.67}, {"member": "hexagonal MoSi₂(10-11)", "note": "Br* moves an atom of the slab by 0.8 Å, so it doesn't simply lie on the face as that was cut.", "rev-vdW-DF2": -0.86, "r²SCAN+rVV10": -0.93, "optB88-vdW": -0.8, "RPBE": -0.47}, {"member": "tetragonal MoSi₂(110)", "rev-vdW-DF2": 0.14, "r²SCAN+rVV10": 0.1, "optB88-vdW": 0.11, "RPBE": 0.06}, {"member": "tetragonal MoSi₂(112)", "r²SCAN+rVV10": -0.4, "RPBE": -0.2}, {"member": "tetragonal WSi₂(112)", "rev-vdW-DF2": -0.43, "r²SCAN+rVV10": -0.51, "optB88-vdW": -0.35, "RPBE": -0.26}]}, {"quantity": "the barrier, as the rise from the reactants to the highest of them, the top and the products, in eV", "methods_and_checks": ["Plane-wave PAW DFT. rev-vdW-DF2 made the structures and vibrations, from starts that learned potentials proposed, and r²SCAN+rVV10, optB88-vdW and RPBE are single points on those structures. optB88-vdW is close kin to rev-vdW-DF2, so their agreement shows little, and RPBE has no dispersion, so it binds large fragments too weakly. A star marks what is adsorbed. Each fragment is alone in its cell on a clean face, where a film that grows is crowded and rough. Energies are electronic, with no zero-point energy unless they say so. Against 15 barriers of small molecules on Ru, Rh, Ir and NiAl, derived from measurements (three are those of functionals that match molecular beams, one of them RPBE), the mean absolute error was 0.41 eV (46% of the mean size) in rev-vdW-DF2, 0.50 (55%) in r²SCAN+rVV10, 0.35 (39%) in optB88-vdW and 0.16 (18%) in RPBE. On average rev-vdW-DF2 put the 7 from the gas 0.56 eV (77%) too low, the 5 splittings on the surface 0.29 eV (31%) too low and the 3 recombinations 0.28 eV (22%) too high. In rev-vdW-DF2, 29 differences between them of over 0.2 eV (0.87 on average) were 58% off, and 86% had the right sign. So rev-vdW-DF2 missed our pass mark (0.2 eV and 25%, with differences under 50% off and 85% right in sign). RPBE met it. Trends between faces are barely tested. No measured case had a halogen, a precursor or a large ligand, or was on Mo or a silicide."], "members": [{"member": "C49-TiSi₂(021)", "note": "On the lowest proposed path DFT found no saddle, and its start relaxed straight to the products. ", "r²SCAN+rVV10": 0.45, "optB88-vdW": 0.4, "RPBE": 0.33}, {"member": "C54-TiSi₂(111)", "rev-vdW-DF2": 0.1, "r²SCAN+rVV10": 0.09, "optB88-vdW": 0.1, "RPBE": 0.02}, {"member": "C54-TiSi₂(131)", "rev-vdW-DF2": 0.02, "r²SCAN+rVV10": 0.04, "optB88-vdW": 0.02, "RPBE": 0.04}, {"member": "HfSi(210)", "rev-vdW-DF2": 0.07, "r²SCAN+rVV10": 0.1, "optB88-vdW": 0.06, "RPBE": 0.06}, {"member": "Mo(110)", "note": "Further bonds part past its top.", "rev-vdW-DF2": 0.12, "r²SCAN+rVV10": 0.13, "optB88-vdW": 0.12, "RPBE": 0.1}, {"member": "Mo₃Si(110)", "rev-vdW-DF2": 0.21, "r²SCAN+rVV10": 0.24, "optB88-vdW": 0.21, "RPBE": 0.23}, {"member": "Mo₅Si₃(110)", "note": "The saddle's mode hardly changes the reacting Si–Br distance, so it's mainly another motion, such as a turn, a slide or an approach to the slab.", "rev-vdW-DF2": 0.19, "r²SCAN+rVV10": 0.2, "optB88-vdW": 0.19, "RPBE": 0.11}, {"member": "NbSi₂(10-12)", "note": "On the lowest proposed path DFT found no saddle, and its start relaxed straight to the products.", "rev-vdW-DF2": 0.08, "r²SCAN+rVV10": 0.09, "optB88-vdW": 0.11, "RPBE": 0.15}, {"member": "ScSi(010)", "note": "In DFT a rough band between a minimum of the reactants and one of the products showed no saddle above both, so the top is the highest minimum on it. The minimum just after the top lies 0.87 eV below the products apart, so the way back from there is that much higher. ", "rev-vdW-DF2": 0.46, "r²SCAN+rVV10": 0.39, "optB88-vdW": 0.35, "RPBE": 0.31}, {"member": "TaSi₂(10-12)", "rev-vdW-DF2": 0.04, "r²SCAN+rVV10": 0.0, "optB88-vdW": 0.04, "RPBE": 0.0}, {"member": "TiSi(210)", "rev-vdW-DF2": 0.08, "r²SCAN+rVV10": 0.11, "optB88-vdW": 0.07, "RPBE": 0.08}, {"member": "W(110)", "note": "Further bonds part past its top.", "rev-vdW-DF2": 1.82, "r²SCAN+rVV10": 2.03, "optB88-vdW": 1.81, "RPBE": 1.99}, {"member": "ZrSi₂(021)", "note": "Further bonds part past its top. On a rigid slab the saddle has no imaginary mode, so its lowest one is left out of the rates.", "rev-vdW-DF2": 0.24, "r²SCAN+rVV10": 0.44, "optB88-vdW": 0.33, "RPBE": 0.4}, {"member": "hexagonal MoSi₂(10-11)", "note": "On the lowest proposed path DFT found no saddle, and its start relaxed straight to the products. Br* moves an atom of the slab by 0.8 Å, so it doesn't simply lie on the face as that was cut.", "rev-vdW-DF2": 0.02, "r²SCAN+rVV10": 0.12, "optB88-vdW": 0.09, "RPBE": 0.35}, {"member": "tetragonal MoSi₂(110)", "note": "On the lowest proposed path DFT found no saddle, and its products relaxed straight back to the reactants. The path may rise further, so the barrier is a lower bound for it.", "rev-vdW-DF2": 0.14, "r²SCAN+rVV10": 0.15, "optB88-vdW": 0.11, "RPBE": 0.13}, {"member": "tetragonal MoSi₂(112)", "r²SCAN+rVV10": 0.58, "optB88-vdW": 0.53, "RPBE": 0.54}, {"member": "tetragonal WSi₂(112)", "note": "On the lowest proposed path DFT found no saddle, and its start relaxed straight to the products. ", "r²SCAN+rVV10": 0.37, "optB88-vdW": 0.47, "RPBE": 0.72}]}]}